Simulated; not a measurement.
{"series": "Rh(cod)(Cp)* + H* → Rh(cod)* + CpH* (cod is 1,5-cyclooctadiene, C8H12) (CpH is cyclopentadiene, C5H6) (Cp is cyclopentadienyl, C5H5), on the clean faces of conductors", "what_changes": "the face", "about": "These values are gathered from the members' own records, and the series may have further members that aren't given here. A pair of members is compared in the methods that have both. The methods disagree on it if two put it in opposite orders, each by more than any stated margin, and it's otherwise too close to tell if one is within that margin. Signs are counted likewise. A percentage is null where the mean size is within the margin. Agreement between methods doesn't show that they're right.", "quantities": [{"quantity": "the reaction's energy, in eV", "methods_and_checks": ["Plane-wave PAW DFT. rev-vdW-DF2 made the structures and vibrations, from starts that learned potentials proposed, and r²SCAN+rVV10, optB88-vdW and RPBE are single points on those structures. optB88-vdW is close kin to rev-vdW-DF2, so their agreement shows little, and RPBE has no dispersion, so it binds large fragments too weakly. A star marks what is adsorbed. Each fragment is alone in its cell on a clean face, where a film that grows is crowded and rough. Energies are electronic, with no zero-point energy unless they say so. Against 9 binding energies of H, O and small molecules on Ru, Rh and Ir, derived from measurements, the mean absolute error was 0.33 eV (29% of the mean size) in rev-vdW-DF2, 0.49 (43%) in r²SCAN+rVV10, 0.33 (29%) in optB88-vdW and 0.29 (25%) in RPBE. In rev-vdW-DF2, all of them were too strong. RPBE's error is mostly that of NH₃ and two alkanes, which it binds too weakly or not at all. In rev-vdW-DF2, 7 differences between them of over 0.2 eV (0.61 on average) were 25% off, and 100% had the right sign. So rev-vdW-DF2 missed our pass mark (0.2 eV and 25%, with differences under 50% off and 85% right in sign). Trends between faces are barely tested. No measured case had a halogen, a precursor or a large ligand, or was on Mo or a compound. In all 26 whole reactions that were checked against tabulated enthalpies (of metal halides, carbonyls and RuO₄), all four methods put the way from the gaseous precursor to the film too far uphill, by a mean 1.6 to 1.9 eV a molecule (47% to 57% of the mean size). Their spread doesn't show this error, and how it's shared among the steps is unknown."], "members": [{"member": "Rh(100)", "note": "Rh(cod)(Cp)* is taken as it lands from the gas, with no full bond from its Rh to the slab. A form with one may be much lower, and may be the one in which it lands on another face.", "rev-vdW-DF2": -1.8, "r²SCAN+rVV10": -1.89, "optB88-vdW": -1.88, "RPBE": -1.22}, {"member": "Rh(111)", "note": "Rh(cod)(Cp)* is taken as it lands from the gas, with no full bond from its Rh to the slab. A form with one may be much lower, and may be the one in which it lands on another face.", "rev-vdW-DF2": -1.42, "r²SCAN+rVV10": -1.47, "optB88-vdW": -1.56, "RPBE": -0.9}, {"member": "Rh(211)", "note": "Rh(cod)(Cp)* has a ring that lies on the slab, and holds its Rh by only one carbon, so it's well on the way to splitting.", "rev-vdW-DF2": -1.32, "r²SCAN+rVV10": -1.26, "optB88-vdW": -1.45, "RPBE": -2.21}], "agreement": {"margin": 0.05, "all methods but RPBE": {"on_each_member's_sign": {"agree": 3, "disagree": 0}, "on_each_pair's_order": {"agree": 3, "disagree": 0}}, "all methods": {"on_each_member's_sign": {"agree": 3, "disagree": 0}, "on_each_pair's_order": {"agree": 1, "disagree": 2}}, "r²SCAN+rVV10 against rev-vdW-DF2": {"on_each_member's_sign": {"agree": 3, "disagree": 0}, "on_each_pair's_order": {"agree": 3, "disagree": 0}, "mean_difference": -0.0267, "mean_absolute_difference_as_percent_of_the_mean_size": 4.4, "mean_absolute_difference_in_changes_between_members_as_percent_of_their_mean_size": 31.2}, "optB88-vdW against rev-vdW-DF2": {"on_each_member's_sign": {"agree": 3, "disagree": 0}, "on_each_pair's_order": {"agree": 3, "disagree": 0}, "mean_difference": -0.117, "mean_absolute_difference_as_percent_of_the_mean_size": 7.7, "mean_absolute_difference_in_changes_between_members_as_percent_of_their_mean_size": 12.5}, "RPBE against rev-vdW-DF2": {"on_each_member's_sign": {"agree": 3, "disagree": 0}, "on_each_pair's_order": {"agree": 1, "disagree": 2}, "mean_difference": 0.07, "mean_absolute_difference_as_percent_of_the_mean_size": 43.8, "mean_absolute_difference_in_changes_between_members_as_percent_of_their_mean_size": 306.2}}}, {"quantity": "the barrier, as the rise from the reactants to the highest of them, the top and the products, in eV", "methods_and_checks": ["Plane-wave PAW DFT. rev-vdW-DF2 made the structures and vibrations, from starts that learned potentials proposed, and r²SCAN+rVV10, optB88-vdW and RPBE are single points on those structures. optB88-vdW is close kin to rev-vdW-DF2, so their agreement shows little, and RPBE has no dispersion, so it binds large fragments too weakly. A star marks what is adsorbed. Each fragment is alone in its cell on a clean face, where a film that grows is crowded and rough. Energies are electronic, with no zero-point energy unless they say so. Against 15 barriers of small molecules on Ru, Rh, Ir and NiAl, derived from measurements (three are those of functionals that match molecular beams, one of them RPBE), the mean absolute error was 0.41 eV (46% of the mean size) in rev-vdW-DF2, 0.50 (55%) in r²SCAN+rVV10, 0.35 (39%) in optB88-vdW and 0.16 (18%) in RPBE. On average rev-vdW-DF2 put the 7 from the gas 0.56 eV (77%) too low, the 5 splittings on the surface 0.29 eV (31%) too low and the 3 recombinations 0.28 eV (22%) too high. In rev-vdW-DF2, 29 differences between them of over 0.2 eV (0.87 on average) were 58% off, and 86% had the right sign. So rev-vdW-DF2 missed our pass mark (0.2 eV and 25%, with differences under 50% off and 85% right in sign). RPBE met it. Trends between faces are barely tested. No measured case had a halogen, a precursor or a large ligand, or was on Mo or a silicide. In all 26 whole reactions that were checked against tabulated enthalpies (of metal halides, carbonyls and RuO₄), all four methods put the way from the gaseous precursor to the film too far uphill, by a mean 1.6 to 1.9 eV a molecule (47% to 57% of the mean size). Their spread doesn't show this error, and how it's shared among the steps is unknown."], "members": [{"member": "Rh(100)", "note": "On the lowest proposed path DFT couldn't converge this step's saddle, so the barrier is only an estimate, which may be too high or too low. Rh(cod)(Cp)* is taken as it lands from the gas, with no full bond from its Rh to the slab. A form with one may be much lower, and may be the one in which it lands on another face. ", "optB88-vdW": 0.16, "RPBE": 0.2}, {"member": "Rh(111)", "note": "On the lowest proposed path DFT couldn't converge this step's saddle, so the barrier is only an estimate, which may be too high or too low. Rh(cod)(Cp)* is taken as it lands from the gas, with no full bond from its Rh to the slab. A form with one may be much lower, and may be the one in which it lands on another face. ", "r²SCAN+rVV10": 1.06, "optB88-vdW": 0.95, "RPBE": 0.88}, {"member": "Rh(211)", "note": "Rh(cod)(Cp)* has a ring that lies on the slab, and holds its Rh by only one carbon, so it's well on the way to splitting. ", "rev-vdW-DF2": 0.94, "optB88-vdW": 0.81, "RPBE": 0.65}]}]}